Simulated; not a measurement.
{"formula": "Ga4SnSb2Se", "space_group": "I-42m", "property": "point defect", "of": {"defect": "O on Sb's site"}, "method": {"name": "HSE06 supercell at one k-point, with the atoms held where r²SCAN+rVV10 left them after a search in PBEsol, and corrected for its size", "program": "VASP 6.6.1, with our DFT code for the band gap and the permittivities, our DFT code for the step to the valence-band top, and pydefect 0.10.1 for the correction", "known_error": "Twenty donors' levels were 0.13 eV from measured ones on average, but the eight deeper than 0.1 eV were 0.3 off and the worst 1.2. Any check of this hybrid's levels against measurement, here or in the notes, used r²SCAN's step from the supercell's highest filled level to the valence-band top. None was repeated with the hybrid's own step, which is used here. That step is calculated in our DFT code, and is taken to be the same in VASP."}, "notes": ["Only the nearest neighbours are listed, so longer bonds may be left out.", "The remaining notes are on the crystal's structure and ground state.", "The ground state's two gaps alone don't show whether spin–orbit coupling has inverted the bands.", "With spin–orbit coupling a gap in r²SCAN+rVV10 is usually too narrow, unless the bands are inverted, so it needn't be nearer the real one than the gap without."], "caution": "Some of these results are doubtful; see the notes after them.", "values": {"host_band_gap_eV": 0.67, "stable_charges": [1, -1], "transition_levels": [{"charges": "+1/-1", "above_valence_band_eV": 0.28, "below_conduction_band_eV": 0.39}]}, "structure": {"cell": {"a": 6.032, "c": 12.081}, "sites": [["Ga", "8i", 0.2473, 0.2473, 0.3778], ["Sn", "2a", 0, 0, 0], ["Sb", "4d", 0, 0.5, 0.25], ["Se", "2b", 0, 0, 0.5]], "relaxed_in": "r²SCAN+rVV10", "starting_structure": "a calculated one from the Alexandria database"}, "ground_state": {"method": "r²SCAN+rVV10", "program": "our DFT code", "energy_above_hull_meV_per_atom": 47, "magnetic_order": "none"}, "notes_on_the_results": {"notes": ["Charges from +1 to −1 were calculated, in a supercell of 48 atoms whose images lie 11.3 Å apart. There, at one mean-value k-point, away from Γ, VASP relaxed 14 defect structures with PBEsol, and then, with r²SCAN+rVV10, the best at each charge that the defect held. A relaxation stops, often at its first step in the second functional, once it is predicted to gain under 4 meV more in the first or 8 meV in the second, and that gain is counted. One that runs out of steps may have up to 50 meV left. The size correction (after Kumagai and Oba) uses a static permittivity of 16.0 to 17.5 by axis, from our DFT code's perturbation theory with r²SCAN. That functional gives this crystal a direct gap of only 0.35 eV, so the permittivity is a rough one, from a coarse k-mesh that avoids the points of high symmetry.", "VASP then ran HSE06 on three of the defect's structures and on the perfect cell, with the atoms held. Those are the states that were stable in r²SCAN or might become so, and the hybrid hasn't tested any other charge. The valence-band top is the perfect cell's highest level, moved by HSE06's own step from its k-point to the true top, and the gap of 0.7 eV is HSE06's by our DFT code. These values leave out spin–orbit coupling, which narrows the ground state's gap by 0.12 eV. The step from the perfect cell's highest filled level to the valence-band top is 0.39 eV, by two HSE06 runs in our DFT code on r²SCAN+rVV10's structures: the perfect supercell at its one k-point, and the crystal's own cell on a k-mesh. Having only one k-point shifts that level, usually downwards through the exact exchange, and counting the step from it cancels that error.", "As the Fermi level rises through the gap, the defect's charge goes from +1 to −1. (+1/−1) lies 0.28 eV above the valence-band top and 0.39 eV below the conduction-band bottom. It takes more than one electron at once (negative U), and there the charge 0 lies 0.26 eV higher by a hydrogen-like estimate.", "Counting from the valence-band top, the study from r²SCAN+rVV10's energies, in the same gap, has (+1/−1) at 0.15 eV.", "At a charge of +1, it has 3 Ga at 2.00 Å, where Sb had 4 Ga at 2.63 Å (of which 1 Ga is now 3.76 Å away), and lies 0.6 Å off the site. At a charge of −1, it has 3 Ga at 1.95 to 2.02 Å, where Sb had 4 Ga at 2.63 Å (of which 1 Ga is now 3.22 Å away), and lies 0.8 Å off the site, and one Ga atom has moved 1.6 Å towards the defect's site.", "The remaining notes are on the crystal's structure and ground state.", "In r²SCAN+rVV10, a gap as narrow as this crystal's is often half the real one, or less."]}, "run_times": {"this_property": ["Our DFT code, r²SCAN single point, 2 runs (8 atoms): 7 s (75 k-points) and 12 s (200 k-points) on 4 vCPUs (AMD EPYC).", "Our DFT code, r²SCAN single point with band energies, 4 runs (8 atoms, 5×5×5 k-mesh): from 6 s (bands at 4 k-points) to 19 s (bands at 70 k-points) on 4 vCPUs, summing to 44 s.", "Our DFT code, HSE06 single point with band energies (8 atoms, 75 k-points, bands at 2 k-points): 41 s on 16 vCPUs (AMD EPYC).", "Our DFT code, r²SCAN DFPT permittivity and Born charges with their ground state (8 atoms, 75 k-points): 9.6 min on 4 vCPUs (AMD EPYC 9R45).", "Our DFT code, r²SCAN DFPT Γ-point phonons with their ground state (8 atoms, 75 k-points): 12 min on 16 vCPUs (AMD EPYC).", "pydefect, finite-size charge corrections, 14 runs: 2 to 3 s each on 4 vCPUs, summing to 29 s.", "Our DFT code, HSE06 single point of the perfect supercell for the step to the valence-band top (48 atoms, 1 k-point): 33 s on 16 vCPUs (Intel Xeon).", "Our DFT code, HSE06 single point with band edges for the step to the valence-band top (8 atoms, 100 k-points): 21 s on 16 vCPUs (Intel Xeon).", "Its runs, timed or not, include those on the perfect crystal, and the semilocal search for the defect's structures."]}}